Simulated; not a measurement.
{"formula": "CaIn2P2", "space_group": "R-3m", "property": "Seebeck coefficient against doping and temperature", "of": {"carriers": "electrons"}, "method": {"name": "Boltzmann equation at a constant relaxation time, on HSE06's bands with spin–orbit coupling, as our own script fitted them to its levels and r²SCAN's", "program": "The DFT code and BoltzTraP2 26.3.1", "known_error": "In our tests on 16 doped crystals with gaps under 1 eV in r²SCAN, it missed 66 measured coefficients by 20 μV/K in the median, and nine in ten by under 70. Our checks add no k-points between the lines that a note describes, so a value can occasionally be off by several times what they show, above all where many bands cross near an edge, as in a supercell."}, "notes": ["Each mass is that of one parabolic band with as many electrons and the same conductivity or Seebeck coefficient.", "The values without an axis are for grains of all orientations side by side.", "While one sign of carrier conducts, the coefficient depends on how the relaxation time changes with energy, and not on its length. The second set of values has scattering in proportion to the density of states, which in doped crystals missed measurements by more, nearly always falling short, and sometimes had the wrong sign.", "Doping only moves the Fermi level in the static crystal's bands, which is crude at 10²¹ per cm³. Phonon drag and polarons are left out, and whether the crystal can be so doped or so heated isn't calculated."], "caution": "The crystal's structure or ground state is in some doubt; see the notes after the results.", "structure": {"cell": {"a": 4.037, "c": 26.088}, "sites": [["Ca", "3a", 0, 0, 0], ["In", "6c", 0, 0, 0.4468], ["P", "6c", 0, 0, 0.265]], "relaxed_in": "r²SCAN+rVV10", "starting_structure": "a calculated one from the Alexandria database"}, "values": {"net_doping_per_cm3": [1e+18, 1e+19, 1e+20, 1e+21], "seebeck_coefficient_microvolt_per_K": {"300 K": [-417, -226, -91, -49], "600 K": [-544, -350, -188, -90], "900 K": [-635, -442, -262, -125]}, "seebeck_coefficient_with_scattering_by_density_of_states_microvolt_per_K": {"300 K": [-363, -174, -31, -17], "600 K": [-452, -257, -82, -23], "900 K": [-511, -322, -138, -33]}, "seebeck_coefficient_by_axis_microvolt_per_K": {"a": {"300 K": [-416, -226, -96, -59], "600 K": [-557, -364, -207, -103], "900 K": [-660, -465, -284, -138]}, "c": {"300 K": [-417, -227, -85, -23], "600 K": [-527, -332, -162, -55], "900 K": [-595, -405, -221, -86]}}, "conductivity_over_relaxation_time_1e18_per_ohm_m_s": {"300 K": [0.11, 1.1, 9.4, 67], "600 K": [0.094, 0.93, 8.5, 63], "900 K": [0.08, 0.79, 7.5, 59]}, "conductivity_over_relaxation_time_by_axis_1e18_per_ohm_m_s": {"a": {"300 K": [0.088, 0.86, 7.7, 73], "600 K": [0.08, 0.79, 7.5, 70], "900 K": [0.074, 0.73, 7.2, 66]}, "c": {"300 K": [0.15, 1.4, 13, 55], "600 K": [0.12, 1.2, 10, 51], "900 K": [0.091, 0.9, 8.1, 46]}}, "undoped_seebeck_coefficient_microvolt_per_K": {"600 K": 66, "900 K": 47}, "undoped_seebeck_coefficient_with_scattering_by_density_of_states_microvolt_per_K": {"600 K": 436, "900 K": 391}, "undoped_seebeck_coefficient_by_axis_microvolt_per_K": {"a": {"600 K": -492, "900 K": -367}, "c": {"600 K": 394, "900 K": 322}}, "undoped_conductivity_over_relaxation_time_1e18_per_ohm_m_s": {"600 K": 0.0001, "900 K": 0.0072}, "undoped_conductivity_over_relaxation_time_by_axis_1e18_per_ohm_m_s": {"a": {"600 K": 5.6e-05, "900 K": 0.0043}, "c": {"600 K": 0.00019, "900 K": 0.013}}, "undoped_carriers_of_each_sign_per_cm3": {"600 K": 480000000000000.0, "900 K": 3.9e+16}, "fermi_level_above_the_conduction_band_bottom_eV": {"300 K": [-0.06, 0.01, 0.12, 0.32], "600 K": [-0.18, -0.06, 0.09, 0.31], "900 K": [-0.35, -0.17, 0.03, 0.28]}, "conductivity_mass_in_electron_masses": {"300 K": [0.26, 0.27, 0.3, 0.42], "600 K": [0.3, 0.3, 0.33, 0.44], "900 K": [0.35, 0.36, 0.38, 0.48]}, "seebeck_mass_in_electron_masses": {"300 K": [0.55, 0.56, 0.7, 1.6], "600 K": [0.74, 0.76, 0.94, 1.6], "900 K": [1.0, 1.0, 1.2, 1.6]}, "highest_power_factor_over_relaxation_time_1e10_W_per_m_K2_s": {"300 K": 18, "600 K": 53, "900 K": 92}, "doping_at_that_power_factor_per_cm3": {"300 K": 6e+20, "600 K": 7e+20, "900 K": 9e+20}, "seebeck_coefficient_at_that_power_factor_microvolt_per_K": {"300 K": -64, "600 K": -105, "900 K": -129}, "with_a_coefficient_of_at_least_100_microvolt_per_K": {"highest_power_factor_over_relaxation_time_1e10_W_per_m_K2_s": {"300 K": 7.3}, "doping_at_that_power_factor_per_cm3": {"300 K": 7e+19}, "seebeck_coefficient_at_that_power_factor_microvolt_per_K": {"300 K": -101}}, "gap_of_these_bands_eV": 1.12}, "ground_state": {"method": "r²SCAN+rVV10", "program": "dft", "energy_above_hull_meV_per_atom": 0, "magnetic_order": "none"}, "notes_on_the_results": {"notes": ["The bands are r²SCAN's, corrected by a fit to HSE06's own levels at 58 k-points. Near the edges the fit misses a point that is left out of it by about 4 meV, on average.", "The bands have a gap of 1.12 eV, against a gap of 0.84 eV in r²SCAN with spin–orbit coupling.", "Within 0.3 eV of their bottom, the conduction bands have minima at the zone-boundary point k = (0.5, 0, 0.5) (3 valleys), at the zone-boundary point k = (0, 0, 1.5) (one valley, 0.15 eV higher) and at a point near k = (0, 0.4, 0.85) (6 valleys, 0.19 eV higher). Here k is in the reciprocal axes of the conventional cell. Valleys with a barrier of under 15 meV between them count as one. Where two bands cross, the interpolation can make the crossing look like a valley.", "The sums count the calculated bands' states within 1.2 eV of the band edges, with BoltzTraP2's limit on the Fermi function's argument (fd._FD_XMAX) set to 60. For the second set, our script finds the mean squared velocity at each energy in bins of 0.005 meV, on up to eight randomly shifted k-meshes.", "BoltzTraP2 interpolated the bands from 1,473 k-points that symmetry leaves distinct, and misses further points near the edges by about 1 meV. The crystal's lattice planes lie up to 8.7 Å apart, so each k-point near a band edge was put on a line of 16 across the zone, at right angles to those planes. As a check, the sums were repeated with lines of half as many, and with a Fourier series that is smoother from one line to the next, each time with other random shifts. That changes the given tables of Seebeck coefficients and conductivities by 3% or less, with a coefficient's size taken as at least 86 μV/K and at most 500.", "The undoped values hang on the gap, and the coefficient above all on the assumption that electrons and holes have the same relaxation time. At 600 and 900 K they hold only for a perfect crystal, since a real one's defects can outnumber so few carriers. At 300 K so few carriers cross the gap that they aren't given.", "The highest power factor is sought among the dopings of 10¹⁷ to 10²¹ per cm³ that give the coefficient the carriers' own sign, and leave the Fermi level within 0.5 eV of the gap. At 300 K its coefficient is under 100 μV/K in size, so the carriers' own conduction of heat would leave a poor thermoelectric.", "The remaining notes are on the crystal's structure and ground state.", "At its size, the gap in r²SCAN+rVV10 is typically 20 to 40% too narrow, by our tests, and can be under half the real one."]}, "run_times": {"this_property": ["r²SCAN single point, 2 runs (5 atoms): 5 s (392 k-points) and 7 s (100 k-points) on 4 vCPUs (AMD EPYC).", "r²SCAN single point with band energies, 2 runs (5 atoms, 242 k-points): 5 s (bands at 9 k-points) and 11 s (bands at 104 k-points) on 4 vCPUs (AMD EPYC).", "r²SCAN+SOC single point with band energies, 4 runs (5 atoms, 196 k-points): from 11 s (bands at 48 k-points) to 21 s (bands at 92 k-points) on 16 vCPUs (Intel Xeon), summing to 55 s.", "r²SCAN+SOC single point with band energies (5 atoms, 196 k-points, bands at 10 k-points): 14 s on 4 vCPUs (Intel Xeon).", "Gaussian-process model of a hybrid's correction to the bands, 3 runs: 1 to 2 s each on 4 vCPUs (AMD EPYC), summing to 4 s.", "HSE06+SOC single point with band energies, 2 runs (5 atoms, 50 k-points, light settings): 57 s (bands at 28 k-points) and 87 s (bands at 20 k-points) on 16 vCPUs (Intel Xeon).", "r²SCAN+SOC single point with band energies, 5 runs (5 atoms, 196 k-points): from 19 s to 42 s (both of those: bands at 248 k-points) on 16 vCPUs (Intel Xeon), summing to 2.7 min.", "BoltzTraP2, band interpolation and Boltzmann transport, 3 runs (5 atoms, 6 bands): from 14 s (749 irreducible k-points) to 24 s (1,473 irreducible k-points) on 4 vCPUs (AMD EPYC), summing to 58 s.", "BoltzTraP2, band interpolation and search for valleys (5 atoms, 6 bands, 240 irreducible k-points): 4 s on 4 vCPUs (AMD EPYC).", "Together these used 1.7 vCPU-hours."]}}